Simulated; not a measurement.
{"formula": "WMoNi4", "space_group": "Pmmm", "property": "electric field gradients and quadrupole couplings", "method": {"name": "r²SCAN", "program": "our DFT code", "known_error": "In our tests on 74 crystals, 83 quadrupole couplings of various elements lay typically 10% from the measured ones, and within 25% four times in five, though small ones can be far off."}, "notes": ["The gradients are for atoms at rest. Vzz is the tensor's principal value of largest size. A coupling is the size of eQVzz/h, for the isotope's tabulated quadrupole moment Q (Stone, IAEA, INDC(NDS)-0833, 2021). A site's number counts its element's sites in the structure's order.", "Spin–orbit coupling is left out, which can move the gradients at and beside W. In our tests it moved some heavy elements' by next to nothing, and Bi's in Bi₂Se₃ by over half.", "We haven't compared a gradient at W with measurement, so the known error doesn't cover it."], "caution": "Some of these results are doubtful; see the notes after them.", "structure": {"cell": {"a": 2.617, "b": 3.617, "c": 7.648}, "sites": [["W", "1a", 0, 0, 0], ["Mo", "1h", 0.5, 0.5, 0.5], ["Ni", "2q", 0, 0, 0.3304], ["Ni", "2t", 0.5, 0.5, 0.169]], "relaxed_in": "r²SCAN", "starting_structure": "a calculated one from the Alexandria database"}, "values": {"sites": {"W": {"Vzz_1e21_V_per_m2": -2.98, "asymmetry": 0.29}, "Mo": {"Vzz_1e21_V_per_m2": -1.22, "asymmetry": 0.48, "Vzz_axis": "along b", "isotope": "95Mo", "quadrupole_coupling_size_MHz": 0.65, "highest_NQR_line_MHz": 0.187}, "Ni1": {"Vzz_1e21_V_per_m2": 2.97, "asymmetry": 0.79, "isotope": "61Ni", "quadrupole_coupling_size_MHz": 11.6, "highest_NQR_line_MHz": 6.39}, "Ni2": {"Vzz_1e21_V_per_m2": 2.9, "asymmetry": 0.9, "isotope": "61Ni", "quadrupole_coupling_size_MHz": 11.4, "highest_NQR_line_MHz": 6.39}}}, "ground_state": {"method": "r²SCAN", "program": "our DFT code", "energy_above_hull_meV_per_atom": 19, "magnetic_order": "none"}, "notes_on_the_results": {"notes": ["By Löwdin's projections, Mo's d orbitals hold 5.43 electrons, and dxy + dx²−y² − (dxz + dyz)/2 − dz² is +0.03, with z along the axis of Vzz. These counts move charge from anions to cations, so they compare only between sites with like neighbours, and to about 0.03 electron. A positive imbalance makes Vzz more positive, but uneven p orbitals, which aren't counted, often outweigh it.", "The gradient at Ni1 and Ni2 is less sure than the known error says. In our repeats of gradients over 0.3 × 10²¹ V/m² that passed our other checks, our DFT code's and VASP's sizes differed by over a quarter at 17 of 48 sites of Ni and 12 of 44 of Ir, against 4% of all others.", "At W, Ni1 and Ni2, a coarser mesh of k-points may change the gradient by up to a quarter, or by 0.04 × 10²¹ V/m² where it is small.", "Where the asymmetry is near 1, Vzz's sign and axis say little."]}, "run_times": {"this_property": ["Our DFT code, r²SCAN single point with electric field gradients (6 atoms, 5,472 k-points): 20 s on 16 vCPUs (AMD EPYC).", "Our DFT code, r²SCAN single point with electric field gradients (6 atoms, 2,448 k-points): 34 s on 4 vCPUs (AMD EPYC).", "Our DFT code, r²SCAN single point (6 atoms, 1,260 k-points): 26 s on 4 vCPUs (AMD EPYC).", "Together these used 9.3 vCPU-minutes."]}}